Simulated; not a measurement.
{"formula": "Nb2Ga3", "space_group": "P4/m", "property": "Bader charges", "method": {"name": "r²SCAN, with Bader's analysis of the density", "program": "our DFT code", "known_error": "In our tests on over 100 crystals, our DFT code's and VASP's mean charges of an element differed by 0.01 e in the median, and by about 0.3 e at most, in perchlorates, where our DFT code's match a calculation with all the electrons."}, "notes": ["Sites are numbered by element in the order of the structure's list, and are given only where an element's atoms differ by 0.05 e or more.", "A Bader charge is not an oxidation state: in a salt it's usually smaller, and in an alloy it also counts how the atoms share the space.", "Our own script averages the atoms' charges, and gives any maximum of the density on a bond between two like atoms of a non-metal or metalloid to those atoms.", "Electrons between the atoms, as in an electride, count as an atom's unless the density has a maximum there."], "caution": "The crystal's structure or ground state is in some doubt; see the notes after the results.", "structure": {"cell": {"a": 6.386, "c": 3.98}, "sites": [["Nb", "4j", 0.1973, 0.3624, 0], ["Ga", "1a", 0, 0, 0], ["Ga", "1d", 0.5, 0.5, 0.5], ["Ga", "4k", 0.1024, 0.6763, 0.5]], "relaxed_in": "r²SCAN", "starting_structure": "a calculated one from the Alexandria database"}, "values": {"mean_charges_e": {"Nb": 0.69, "Ga": -0.46}, "charges_of_unlike_sites_e": {"Ga1": -0.28, "Ga2": -0.48, "Ga3": -0.5}, "mean_basin_volumes_Å3": {"Nb": 15.9, "Ga": 16.4}}, "ground_state": {"method": "r²SCAN", "program": "our DFT code", "energy_above_hull_meV_per_atom": 65, "magnetic_order": "none"}, "notes_on_the_results": {"notes": ["The remaining notes are on the crystal's structure and ground state.", "Another structure of this formula, one from Alexandria in space group Fdd2, lies 25 meV per atom below the crystal."]}, "run_times": {"this_property": ["Our DFT code, r²SCAN single point with Bader charges (10 atoms, 512 k-points): 54 s on 4 vCPUs (Intel Xeon)."]}}